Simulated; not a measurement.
{"formula": "Ti2NbMo", "space_group": "C2/m", "property": "magnetic ground state among collinear orders", "method": {"name": "r²SCAN", "program": "dft", "known_error": "On metals with no moment on V to Ni or in an f shell in our tests, it told rightly whether a magnet has a net moment or is an antiferromagnet in 4 of 7, gave moments to 7 of 18 that have no magnetic order, and made weak magnets' moments several times too large. Its competing phases and elements may have used any of our builds. Put on one zero, their energies agreed within 0.13 meV per atom in nine of ten, but about one magnetic run in fifty ended in another state."}, "notes": ["The moments are spins alone, and a site's is that within a sphere whose radius is about 0.4 of its atom's shortest bond.", "A label such as Ti1 counts that element's sites, in the structure's order.", "r²SCAN can give a metal moments that are too large, or that the real one lacks, and can choose the wrong order."], "caution": "Some of these results are doubtful; see the notes after them.", "structure": {"cell": {"a": 6.429, "b": 6.426, "c": 7.192, "beta": 114.24}, "sites": [["Ti", "4e", 0.25, 0.25, 0], ["Ti", "4i", 0.1219, 0, 0.264], ["Nb", "4i", 0.3737, 0, 0.7303], ["Mo", "4h", 0, 0.2501, 0.5]], "relaxed_in": "r²SCAN", "starting_structure": "a calculated one from the Alexandria database"}, "values": {"magnetic_order": "antiferromagnetic", "kind_of_order_is_decided_in_this_method": true, "net_moment_μB_per_formula_unit": 0.0, "site_moments_μB": {"Ti1": [0.67, -0.67]}, "list_of_orders": [{"order": "the ground state's order (spins opposed in all of the Ti1–Ti1 pairs at 3.20 Å)", "energy_meV_per_magnetic_atom": -13.3}, {"order": "no moments", "energy_meV_per_magnetic_atom": 0}]}, "ground_state": {"method": "r²SCAN", "program": "dft", "energy_above_hull_meV_per_atom": 47}, "notes_on_the_results": {"notes": ["By their coarse meshes of k-points, the list's energies can be several meV off.", "Spins are opposed in all of the Ti1–Ti1 pairs at 3.21 Å and in none at 4.54 Å. The spins form alternating (110) layers, 2.2 Å apart.", "This is the lowest state found from 12 collinear starts. The list's distances and energies, per magnetic atom, are from rougher runs with fewer k-points, on the structure relaxed from parallel spins. With the two compared states relaxed and with the full k-points, this state lies 15.3 meV per magnetic atom below the state without moments. The atoms that count as magnetic here are half of the Ti."]}}